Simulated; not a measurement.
{"kind": "the pinning of a ferroelectric domain wall by a point defect", "material": "ZnO", "phase": "wurtzite (P6₃mc), whose non-polar parent has flat hexagonal layers. That phase is assumed, and needn't be the stable one, nor switch in practice", "condition": "on its own relaxed lattice", "wall": "180° wall on (21-30), an IDB* with a kink every 2½ cells, whose step moves those kinks", "defect": "La in place of Zn, with a charge of +1", "site": "at (0.333, 0.667, 0) of the non-polar parent's cell", "method": "Plane-wave PAW DFT at 0 K, with no applied field and no zero-point energy, in our DFT code, whose builds are named with the runs below. The main method is r²SCAN+rVV10, on whose forces the structures were relaxed. The periodic cell has 216 sites and two walls, and is 29 Å long. Its vectors are held at the clean cell's, midway through a step. The defect repeats every 8.5 Å along the wall, one to 89 Å², and every energy is for that area. A uniform background balances its charge, with no correction. Its images make a charged sheet, whose field can attract a wall that is more polarisable than a domain. One wall was put at 8 places, 1.1 Å apart. At each, the defect began on its own site, wherever the switching had carried that, and its diffusion wasn't searched. Deep in a domain the defect lies 8.8 Å or more from either wall. Each time DFT relaxed it, the learned potential PET-MAD then relaxed 11 shaken copies, and DFT tried the lowest other forms that it found, and those from the wall's other places, if any. A wall's stated distance leaves out any slide or lean of under a fifth of a step. At its lowest place, the host's moves and any empty site count from a clean cell whose wall lies only about there, which can shift them by 0.1 Å or more. A climbing elastic band joins each place to the next. It began on the clean wall's path, and on another too where PET-MAD found a lower one from other orders of the moving rows. The values in r²SCAN, PBEsol, LDA and HSE06 are single points on the main method's structures, stretched to each one's own lattice, which tend to agree better than separate relaxations would. Our DFT code's energies are on a shifted 2×2×1 k-mesh, at a cutoff of 540 eV (510 in HSE06). Its search for lower electronic states was on for each of those points, which were closed shells, without spin.", "numerical_checks": "For 55 cases in AlN, GaN and ZnO, a cell of 1.5 or 2 times the area, with longer columns, changed 54 bindings by 0.012 eV on average (7% of their mean size, and 0.15 eV at most, though some under 0.04 eV rose by half or more), and one by 0.22 eV, or 46% (GaN's N vacancy with a charge of +3, which took another form in the wider cell). But the barrier through the defect, less the clean wall's, fell in 46 of the 47 that have one, on average by about 100% of its mean size, and in nine enough to change its sign. For three defects in PbTiO₃, at 2.25 times the area, those two changes were 27% and 87%. For six at HfO₂'s Pbca wall, at twice the area, they were 7% and 104%, and for a charged vacancy the second changed sign. At another of HfO₂'s (010) walls three bindings fell by 8 to 38%, most for a charged vacancy that had held the wall partway through a step. So barriers, and such bindings, hold only for the cell that is named. Other walls of fluorites, and the niobates, hadn't been compared so. In 16 cases VASP's bindings on the same structures differed by 4% on average. Three times as many shaken copies changed none of 15 defects in AlN, HfO₂ and PbTiO₃ by over 1 meV, but shakes can miss a lower form altogether. Only fluorites can have had such starts, and the method says if they did. ", "series": ["The 180° wall on (21-30), an IDB* with a kink every 2½ cells, whose step moves those kinks, in ZnO, on its own relaxed lattice, with a defect at (0.333, 0.667, 0) of the non-polar parent's cell, in a supercell of 216 sites, changing the defect"], "lab_check": "No measured barrier or binding energy was found, nor any directly measured wall energy, so those are unchecked. The main method met five of six marks on walls' structure and gap, which were set beforehand. At GaN's (10-10) wall one domain's Ga layers lie 7.5 pm along c from the other's N layers, against a measured 8 ± 1 (7% less), and the wall expands by 4.7 pm, against 0 ± 4, which is the miss (1.7% of the planes' spacing; Labat et al., doi:10.1021/acsnano.5b03857). That plane is lower than (11-20), as is seen. The gap there is unchanged within 0.4%, where luminescence suggests a fall of 0.55% (arXiv:1607.04036). That met its mark only barely, so small changes of a gap shouldn't be trusted. In GaN with 31% Sc, the steps between facing columns are 2% larger for the metals, and 15% smaller for N, than those imaged in a film that its authors modelled at that share (arXiv:2312.08645).", "frame": "The wall lies in the xy plane, with the domain A above it and B below, and a step moves it upwards, so that B grows. From the non-polar parent, A's cations are shifted against its anions towards +x, and B's towards −x, and at a 90° wall both towards +z as well. A row is a line of atoms along x.", "meanings": "The binding energy is how far the lowest of the wall's places lies below the defect deep in the domain that it prefers. It's about zero or negative for a defect that repels the wall. The highest climb is the largest rise from any place to a later one as the wall passes, where steps beyond those calculated are taken to have the clean barrier.", "binding_energy_eV": {"r²SCAN+rVV10": 0.108, "r²SCAN": 0.094, "PBEsol": 0.106, "LDA": 0.121, "HSE06": 0.07}, "energy_deep_in_B_less_that_deep_in_A_eV": {"r²SCAN+rVV10": 0.0, "r²SCAN": 0.0, "PBEsol": 0.0, "LDA": 0.0, "HSE06": -0.001}, "clean_wall's_barrier_eV": {"r²SCAN+rVV10": 0.491, "r²SCAN": 0.486, "PBEsol": 0.482, "LDA": 0.524, "HSE06": 0.486}, "barrier_of_the_step_through_the_defect_upwards_and_downwards_eV": {"r²SCAN+rVV10": [0.226, 0.238], "r²SCAN": [0.23, 0.241], "PBEsol": [0.238, 0.247], "LDA": [0.259, 0.268], "HSE06": [0.241, 0.252]}, "highest_climb_to_pass_the_defect_upwards_and_downwards_eV": {"r²SCAN+rVV10": [0.629, 0.6], "r²SCAN": [0.612, 0.58], "PBEsol": [0.617, 0.588], "LDA": [0.681, 0.645], "HSE06": [0.598, 0.557]}, "agreement": "The methods agree on the sign of the defect's binding energy to the wall, and span 42% of the largest value. The methods agree on the sign of the barrier of the step through the defect, as the mean of its two directions, less the clean wall's, and span 8% of the largest value. The methods agree on the sign of the highest climb to pass the defect, in the harder direction, less the clean wall's barrier, and span 29% of the largest value.", "as_the_wall_passes": {"states": ["defect deep in A", "wall 3.5 Å below the defect", "top of band 1", "wall 2.5 Å below the defect", "top of band 2", "wall 1.4 Å below the defect", "top of band 3", "wall 0.3 Å below the defect", "top of band 4", "wall 0.7 Å above the defect", "top of band 5", "wall 1.8 Å above the defect", "top of band 6", "wall 2.8 Å above the defect", "top of band 7", "wall 3.9 Å above the defect", "defect deep in B"], "energies_eV": {"r²SCAN+rVV10": [0.0, -0.001, 0.47, 0.025, 0.436, -0.093, 0.39, -0.097, 0.129, -0.108, 0.398, -0.005, 0.52, 0.022, 0.471, -0.002, 0.0], "r²SCAN": [0.0, -0.002, 0.467, 0.024, 0.44, -0.082, 0.398, -0.083, 0.147, -0.094, 0.402, -0.001, 0.518, 0.022, 0.468, -0.003, 0.0], "PBEsol": [0.0, -0.003, 0.464, 0.021, 0.419, -0.097, 0.379, -0.098, 0.14, -0.106, 0.389, 0.001, 0.511, 0.02, 0.465, -0.005, 0.0], "LDA": [0.0, -0.004, 0.504, 0.027, 0.45, -0.112, 0.404, -0.112, 0.147, -0.121, 0.427, 0.005, 0.56, 0.025, 0.506, -0.004, 0.0], "HSE06": [0.0, -0.001, 0.477, 0.027, 0.457, -0.065, 0.421, -0.06, 0.181, -0.071, 0.418, 0.01, 0.527, 0.026, 0.474, -0.003, -0.001]}}, "in_r²SCAN+rVV10": {"clean_wall_energy_mJ_per_m2": 209, "single_domain": {"lattice_Å": {"a": 3.226, "c": 5.195}, "change_of_polarisation_as_the_wall_passes_by_Berry_phases_µC_per_cm2": 170.3}, "deep_in_A": {"La in place of Zn": {"distances_to_the_nearest_counter_ions_Å": [2.25, 2.25, 2.27, 2.3, 2.99], "Bader_charge": 2.06}, "furthest_move_of_a_host_atom": "O, by 0.32 Å"}, "deep_in_B": {"La in place of Zn": {"distances_to_the_nearest_counter_ions_Å": [2.25, 2.26, 2.27, 2.3, 2.99], "Bader_charge": 2.06}, "furthest_move_of_a_host_atom": "O, by 0.32 Å"}, "at_the_lowest_of_the_wall's_places": {"La in place of Zn": {"distances_to_the_nearest_counter_ions_Å": [2.24, 2.26, 2.26, 2.39, 2.68], "Bader_charge": 2.07}, "furthest_move_of_a_host_atom": "O, by 0.37 Å"}}, "from_the_last_filled_level_to_the_first_empty_one_on_the_k-mesh_deep_in_A_deep_in_B_and_at_the_lowest_place_eV": {"about": "The charged sheet bends the bands across this cell, which can narrow these by 1 eV or more, and in a squat cell its images can widen them. So they're neither the crystal's gap nor a lone defect's level.", "r²SCAN+rVV10": [1.87, 1.87, 1.82], "HSE06": [3.06, 3.05, 2.99], "with_the_walls_and_no_defect": {"r²SCAN+rVV10": 2.1, "HSE06": 3.34}}, "structure_in_r²SCAN+rVV10": {"about": "The atoms within 3.9 Å of the defect at the lowest of the wall's places, in Å from it.", "atoms": ["La 0.000 0.000 0.000", "O 0.419 2.169 0.396", "O 0.443 -0.685 -2.107", "O -0.322 -1.424 1.730", "O -2.388 -0.034 0.018", "O 2.683 0.005 -0.017", "Zn -2.344 -1.305 1.556", "Zn 2.427 -0.631 -1.920", "Zn 2.491 1.959 0.379", "Zn -0.322 -2.474 -2.281", "Zn -0.308 3.197 -1.090", "Zn 0.324 -3.179 1.206", "Zn -0.310 0.641 -3.345", "Zn 0.442 2.476 2.341", "Zn -2.965 1.809 0.323", "Zn 0.369 -0.675 3.403", "Zn -2.962 -0.626 -1.780", "Zn 2.943 -1.284 1.534", "O 0.283 -3.516 -0.737", "O 0.309 2.435 -2.801", "O -0.250 1.175 3.588"]}, "run_times": ["r²SCAN+rVV10 relaxation of the unit cell in our DFT code, with starts or steps proposed by the learned potential PET-MAD, and its Berry phases (4 atoms): 22 s on 8 vCPUs (AMD EPYC).", "r²SCAN+rVV10 relaxations and elastic bands of a clean wall in our DFT code, with starts or steps proposed by the learned potential PET-MAD (108 atoms): 1,025 s on 8 vCPUs (AMD EPYC).", "r²SCAN+rVV10 single points in our DFT code, with a search for lower electronic states (108 atoms): 145 s on 8 vCPUs (AMD EPYC).", "r²SCAN+rVV10 relaxations and elastic bands of the clean wall in the defect's cell, in our DFT code, with starts or steps proposed by the learned potential PET-MAD (216 atoms): 2,469 s on 32 vCPUs (AMD EPYC).", "r²SCAN+rVV10 relaxations of the defect with the wall at one place, in our DFT code, with starts or steps proposed by the learned potential PET-MAD, 10 runs (216 atoms): 141 to 828 s each on 16 vCPUs (AMD EPYC, Intel Xeon).", "r²SCAN+rVV10 relaxations in our DFT code, where the defect's forms at the wall's places differed, from each other's (216 atoms): 732 s on 16 vCPUs (Intel Xeon).", "r²SCAN+rVV10 elastic bands of one step of the wall, in our DFT code, with starts or steps proposed by the learned potential PET-MAD, 7 runs (216 atoms): 1,141 to 3,366 s each on 16 vCPUs (Intel Xeon).", "r²SCAN+rVV10 single points in our DFT code, with a search for lower electronic states, 2 runs (216 atoms): 410 to 902 s each on 16 vCPUs (AMD EPYC).", "r²SCAN relaxation of the unit cell in our DFT code, with starts or steps proposed by the learned potential PET-MAD, and its Berry phases (4 atoms): 23 s on 8 vCPUs (AMD EPYC).", "r²SCAN single points in our DFT code, with a search for lower electronic states, 2 runs (216 atoms): 437 to 1,449 s each on 16 vCPUs (AMD EPYC, Intel Xeon).", "PBEsol relaxation of the unit cell in our DFT code, with starts or steps proposed by the learned potential PET-MAD, and its Berry phases (4 atoms): 19 s on 8 vCPUs (AMD EPYC).", "PBEsol single points in our DFT code, with a search for lower electronic states, 2 runs (216 atoms): 432 to 1,372 s each on 16 vCPUs (Intel Xeon).", "LDA relaxation of the unit cell in our DFT code, with starts or steps proposed by the learned potential PET-MAD, and its Berry phases (4 atoms): 22 s on 8 vCPUs (AMD EPYC).", "LDA single points in our DFT code, with a search for lower electronic states, 2 runs (216 atoms): 385 to 869 s each on 16 vCPUs (AMD EPYC, Intel Xeon).", "HSE06 relaxation of the unit cell in our DFT code, with starts or steps proposed by the learned potential PET-MAD (4 atoms): 25 s on 8 vCPUs (AMD EPYC).", "HSE06 single points in our DFT code, with a search for lower electronic states, 2 runs (216 atoms): 5,694 to 11,096 s each on 32 vCPUs (AMD EPYC)."]}